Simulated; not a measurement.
{"formula": "Y3NiAg2In3", "space_group": "P-62m", "property": "relaxed structure and formation energy", "method": {"name": "r²SCAN", "program": "dft", "known_error": "On alloys and other crystals with few anions or none in our tests, it missed measured formation enthalpies by 0.05 eV per atom and volumes by 1.5% on average. Its competing phases and elements may have used any of our builds. Put on one zero, their energies agreed within 0.13 meV per atom in nine of ten, but about one magnetic run in fifty ended in another state."}, "notes": ["A learned potential took the relaxation's first steps, and DFT finished it. No distortion of lower symmetry was looked for, except any that an order of spins or orbitals brings, so the crystal may be unstable against one.", "The hull is built from a list of measured and predicted phases of these elements, in the same method. Most of those were relaxed by a learned potential and then loosely by DFT, which in a few left the potential's cell as it was.", "In our tests the cohesive energies of 22 transition metals missed by 0.4 eV per atom on average, and a compound carries its elements' errors in proportion.", "The states at the Fermi level are averaged over about 0.1 eV.", "The formation energy is relative to hcp Y (ferromagnetic in r²SCAN, unlike the real metal; the moments lower that metal by about 40 meV per Y atom), ferromagnetic fcc Ni, fcc Ag and tetragonal In.", "Our list of phases has no other structure of this formula, so none was compared."], "values": {"formation_energy_eV_per_atom": -0.53, "energy_above_hull_meV_per_atom": 0, "cohesive_energy_eV_per_atom": 3.86, "band_gap_eV": 0.0, "states_at_fermi_level_per_eV_per_atom": 0.59, "unenhanced_sommerfeld_coefficient_mJ_per_K2_per_mol_of_atoms": 1.38, "density_g_per_cm3": 7.41, "volume_Å3_per_atom": 22.06, "magnetic_order": "none", "dimensions_of_bonding": 3, "is_polar": false, "nearest_neighbours_Å": {"Ni–In": 2.71, "Ag–In": 2.95, "Y–Ag": 3.05}, "neighbours": {"Y": "4 Ag at 3.05 Å, 1 Ni at 3.06 Å and 6 In (4 at 3.31 and 2 at 3.35 Å)", "Ni": "6 In at 2.71 Å and 3 Y at 3.06 Å", "Ag": "3 In at 2.95 Å and 6 Y at 3.05 Å", "In": "2 Ni at 2.71 Å, 2 Ag at 2.95 Å, 2 In at 3.25 Å and 6 Y (4 at 3.31 and 2 at 3.35 Å)"}, "shortest_distances_of_other_pairs_Å": {"Y–Y": 3.91, "Ni–Ni": 3.91, "Ag–Ag": 3.91}, "lowest_mixture_of_other_formulas": [{"formula": "YAgIn", "space_group": "P-62m", "share_of_atoms": 0.667, "formation_energy_eV_per_atom": -0.513, "structure_is_by_analogy": true}, {"formula": "Y3Ni2In4", "space_group": "P-6", "share_of_atoms": 0.167, "formation_energy_eV_per_atom": -0.593, "structure_is_by_analogy": true}, {"formula": "Y2Ni2In", "space_group": "Cmmm", "share_of_atoms": 0.093, "formation_energy_eV_per_atom": -0.537, "structure_is_from": "the Materials Project"}, {"formula": "YNi2In", "space_group": "Pmma", "share_of_atoms": 0.074, "formation_energy_eV_per_atom": -0.466, "structure_is_by_analogy": true}], "energy_above_that_mixture_meV_per_atom": -5}, "structure": {"cell": {"a": 7.658, "c": 3.91}, "sites": [["Y", "3f", 0.3991, 0, 0], ["Ni", "1a", 0, 0, 0], ["Ag", "2d", "1/3", "2/3", 0.5], ["In", "3g", 0.7549, 0, 0.5]], "relaxed_in": "r²SCAN", "before_relaxation": {"source": "a calculated one from the Open Quantum Materials Database", "space_group": "P-62m", "cell": {"a": 7.701, "c": 3.942}, "sites": [["Y", "3f", 0.3996, 0, 0], ["Ni", "1a", 0, 0, 0], ["Ag", "2d", "1/3", "2/3", 0.5], ["In", "3g", 0.7541, 0, 0.5]]}}, "notes_on_the_results": {"notes": ["No lower state came from starting with parallel or opposed spins."]}, "run_times": {"relaxation_and_ground_state": ["The learned potential PET-OMat, first guess at the structure, which DFT may not use (9 atoms): 10 s on 4 vCPUs (AMD EPYC).", "r²SCAN single point, 10 runs (9 atoms): from 12 s (225 k-points, light settings) to 35 s (225 k-points, spin-polarised, light settings) on 4 vCPUs (AMD EPYC), summing to 3.3 min.", "r²SCAN single point, 4 runs (18 atoms, spin-polarised, light settings): from 14 s (5×5×5 k-mesh) to 35 s (180 k-points) on 16 vCPUs (AMD EPYC), summing to 1.9 min.", "r²SCAN relaxation (9 atoms, 250 k-points, 7 steps): 34 s on 4 vCPUs (AMD EPYC).", "r²SCAN relaxation (9 atoms, 637 k-points, 7 steps): 24 s on 16 vCPUs (AMD EPYC).", "r²SCAN single point with band energies (9 atoms, 250 k-points, bands at 128 k-points): 13 s on 16 vCPUs (AMD EPYC).", "Together these used 57 vCPU-minutes."]}}